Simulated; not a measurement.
{"formula": "LaMg7Al5", "space_group": "Imm2", "property": "relaxed structure and formation energy", "method": {"name": "r²SCAN", "program": "dft", "known_error": "On alloys and other crystals with few anions or none in our tests, it missed measured formation enthalpies by 0.05 eV per atom and volumes by 1.5% on average. Its competing phases and elements may have used any of our builds. Put on one zero, their energies agreed within 0.13 meV per atom in nine of ten, but about one magnetic run in fifty ended in another state."}, "notes": ["A learned potential took the relaxation's first steps, and DFT finished it. No distortion of lower symmetry was looked for, except any that an order of spins or orbitals brings, so the crystal may be unstable against one.", "The hull is built from a list of measured and predicted phases of these elements, in the same method. Most of those were relaxed by a learned potential and then loosely by DFT, which in a few left the potential's cell as it was.", "The states at the Fermi level are averaged over about 0.1 eV.", "A label such as Mg1 counts that element's sites, in the structure's order.", "The formation energy is relative to double hcp La, hcp Mg and fcc Al.", "Our list of phases has no other structure of this formula, so none was compared."], "structure": {"cell": {"a": 5.615, "b": 9.818, "c": 9.871}, "sites": [["La", "2a", 0, 0, 0], ["Mg", "2a", 0, 0, 0.3439], ["Mg", "2a", 0, 0, 0.6417], ["Mg", "2b", 0, 0.5, 0.2696], ["Mg", "4d", 0, 0.2897, 0.4904], ["Mg", "4d", 0, 0.3517, 0.9882], ["Al", "2b", 0, 0.5, 0.7066], ["Al", "8e", 0.2496, 0.2443, 0.2394]], "relaxed_in": "r²SCAN", "before_relaxation": {"source": "a calculated one from the Alexandria database", "space_group": "Imm2", "cell": {"a": 5.638, "b": 9.862, "c": 9.934}, "sites": [["La", "2a", 0, 0, 0], ["Mg", "2a", 0, 0, 0.3427], ["Mg", "2a", 0, 0, 0.6409], ["Mg", "2b", 0, 0.5, 0.2697], ["Mg", "4d", 0, 0.2902, 0.4887], ["Mg", "4d", 0, 0.3512, 0.9874], ["Al", "2b", 0, 0.5, 0.7015], ["Al", "8e", 0.2492, 0.2438, 0.2379]]}}, "values": {"formation_energy_eV_per_atom": -0.129, "energy_above_hull_meV_per_atom": 26, "cohesive_energy_eV_per_atom": 2.73, "band_gap_eV": 0.0, "states_at_fermi_level_per_eV_per_atom": 0.4, "unenhanced_sommerfeld_coefficient_mJ_per_K2_per_mol_of_atoms": 0.94, "density_g_per_cm3": 2.71, "volume_Å3_per_atom": 20.93, "magnetic_order": "none", "dimensions_of_bonding": 3, "is_polar": true, "nearest_neighbours_Å": {"Al–Al": 2.8, "Mg–Al": 2.85, "Mg–Mg": 2.91, "La–Mg": 3.39}, "neighbours": {"La": "10 Mg at 3.39 to 3.61 Å and 10 Al (2 at 3.47, 4 at 3.65 and 4 at 3.86 Å)", "Mg1": "7 Mg (1 at 2.94, 2 at 3.19 and 4 at 3.47 Å), 6 Al (4 at 2.96 and 2 at 3.12 Å) and 1 La at 3.39 Å", "Mg2": "9 Mg at 2.94 to 3.51 Å, 4 Al at 3.03 Å and 1 La at 3.54 Å", "Mg3": "4 Al at 2.89 Å, 6 Mg (2 at 3.00, 2 at 3.08 and 2 at 3.14 Å) and 2 La at 3.61 Å [distorted icosahedron]", "Mg4": "5 Al (2 at 2.85, 2 at 2.88 and 1 at 2.97 Å), 5 Mg at 3.00 to 3.21 Å and 2 La at 3.49 Å [distorted icosahedron]", "Mg5": "8 Mg at 2.91 to 3.51 Å, 5 Al (2 at 2.98, 2 at 3.04 and 1 at 3.14 Å) and 1 La at 3.45 Å", "Al1": "4 Al at 2.80 Å, 6 Mg (2 at 2.97, 2 at 3.12 and 2 at 3.14 Å) and 2 La at 3.47 Å [distorted icosahedron]", "Al2": "3 Al (2 at 2.80 and 1 at 2.81 Å), 7 Mg at 2.85 to 3.04 Å and 2 La at 3.65 and 3.86 Å [icosahedron]"}, "lowest_mixture_of_other_formulas": [{"formula": "Mg3Al2", "space_group": "P4_132", "share_of_atoms": 0.385, "formation_energy_eV_per_atom": -0.018, "structure_is_from": "OQMD"}, {"formula": "LaAl3", "space_group": "P6_3/mmc", "share_of_atoms": 0.308, "formation_energy_eV_per_atom": -0.481, "structure_is_from": "the Materials Project"}, {"formula": "Mg", "share_of_atoms": 0.308}], "energy_above_that_mixture_meV_per_atom": 26}, "notes_on_the_results": {"notes": ["The relaxed crystal is itself among the listed phases, one from Alexandria.", "No moments survive from a start with parallel spins."]}, "run_times": {"relaxation_and_ground_state": ["The learned potential PET-MAD, first guess at the structure, which DFT may not use (13 atoms): 12 s on 4 vCPUs (AMD EPYC).", "r²SCAN single point, 4 runs (13 atoms): from 14 s (144 k-points, light settings) to 78 s (320 k-points) on 4 vCPUs, summing to 2.5 min.", "r²SCAN relaxation, 2 runs (13 atoms, 4 steps): 15 s (160 k-points) and 28 s (320 k-points) on 16 vCPUs (AMD EPYC).", "r²SCAN single point with band energies (13 atoms, 160 k-points, bands at 136 k-points): 30 s on 16 vCPUs (Intel Xeon).", "Together these used 30 vCPU-minutes."]}}